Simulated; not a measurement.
{"material": "amorphous Si₅₄La₄₀B₆ oxide", "nominal_atomic_percent": {"B": 2.17, "La": 14.44, "O": 63.9, "Si": 19.49}, "how_its_cells_were_made": "The learned potential PET-MAD-S 1.6 cooled 6 melts of about 97 atoms (starting temperature 4200 to 4500 K) at 110 to 120 K/ps, with its pressure corrected to DFT's, to 45% of their starting temperature, and then to 300 K in a few ps. VASP, in r²SCAN+rVV10 without spin, then relaxed each glass's atoms and volume at 0 K. Springs kept the hot anions from pairing. So fast a quench leaves more disorder than a real glass has, and the composition may really crystallise or unmix.", "cell": "Number 4 of 6. One cell's values scatter about the glass's.", "atoms_in_the_cell": {"B": 2, "La": 14, "O": 62, "Si": 19}, "structure": {"method": "A learned potential's quench, last relaxed in r²SCAN+rVV10 by our DFT code.", "cubic_cell_side_angstrom": 11.236, "positions_angstrom": {"B": [[2.46, 1.7, 7.62], [7.26, 9.33, 5.68]], "La": [[6.86, 10.62, 11.06], [3.09, 2.77, 1.78], [8.45, 2.97, 10.35], [8.38, 6.21, 5.91], [4.99, 3.96, 4.85], [0.4, 7.03, 2.14], [5.26, 11.12, 6.94], [8.84, 2.15, 5.6], [0.85, 4.25, 5.13], [11.14, 5.51, 9.7], [7.33, 6.73, 9.87], [5.18, 10.62, 3.18], [4.51, 7.49, 0.66], [8.61, 4.75, 2.71]], "O": [[4.63, 9.92, 0.61], [2.84, 7.19, 2.26], [11.11, 4.74, 2.85], [1.58, 6.37, 4.3], [5.09, 5.33, 11.05], [6.7, 0.67, 1.93], [6.94, 8.12, 0.66], [9.41, 4.35, 4.99], [3.15, 0.55, 10.59], [3.15, 4.53, 6.27], [0.44, 7.7, 10.83], [10.71, 9.42, 3.61], [3.39, 6.97, 7.45], [7.29, 9.65, 7.14], [3.69, 1.42, 8.18], [8.16, 8.73, 2.95], [5.41, 8.25, 2.94], [1.13, 9.61, 8.95], [4.3, 6.64, 4.6], [1.28, 0.01, 4.11], [7.81, 9.15, 9.59], [4.1, 9.5, 7.95], [3.44, 4.85, 8.94], [10.66, 3.14, 9.4], [9.11, 9.57, 0.79], [3.38, 4.75, 3.15], [0.9, 2.6, 1.59], [7.1, 3.28, 1.21], [11.05, 0.74, 8.24], [2.43, 2.43, 4.26], [9.86, 9.79, 8.11], [5.69, 0.83, 9.61], [6.62, 10.42, 5.04], [9.84, 3.84, 0.84], [8.82, 0.79, 0.09], [3.19, 0.33, 1.96], [2.02, 9.63, 0.37], [0.94, 5.09, 0.56], [10.86, 0.04, 1.87], [2.05, 1.11, 6.48], [8.69, 9.02, 5.42], [8.88, 5.18, 9.71], [7.97, 2.63, 7.91], [5.12, 2.42, 2.95], [3.85, 0.18, 4.93], [7.53, 2.73, 3.69], [10.88, 10.72, 10.54], [4.14, 2.89, 10.49], [6.72, 4.7, 6.61], [9.99, 0.72, 4.3], [5.72, 2.36, 6.61], [2.89, 7.97, 9.86], [6.7, 5.95, 3.9], [1.15, 5.46, 7.65], [10.87, 2.84, 6.7], [8.64, 7.43, 7.9], [1.69, 2.53, 8.35], [5.99, 3.93, 9.0], [6.5, 8.02, 5.45], [9.21, 6.89, 1.26], [9.81, 7.04, 4.06], [5.27, 7.53, 9.32]], "Si": [[2.77, 5.45, 7.55], [8.44, 9.03, 8.12], [0.11, 3.95, 1.41], [6.59, 3.37, 7.54], [3.03, 6.27, 3.61], [9.37, 8.59, 4.04], [4.65, 4.35, 9.87], [0.06, 2.35, 8.17], [1.52, 8.76, 10.29], [3.2, 10.73, 0.6], [5.77, 7.28, 4.17], [8.37, 8.25, 1.41], [11.02, 11.07, 3.5], [3.95, 8.04, 8.54], [4.2, 1.42, 9.74], [9.95, 10.98, 0.58], [2.4, 0.93, 4.87], [6.66, 2.25, 2.38], [11.02, 10.54, 8.94]]}}, "density": {"method": "The volume that VASP's r²SCAN+rVV10 gave after the learned potential's quench.", "known_error": "It was 4% from the measured density (root mean square) in 45 oxide glasses and dense films.", "g_per_cm3": 4.09}, "thermal_conductivity": {"method": "Calculated by the harmonic theory of Allen and Feldman, in r²SCAN+rVV10 without spin, by our plane-wave PAW DFT code. That relaxed the cell's atoms again at its volume, to 0.003 eV/Å, and found its force constants by perturbation theory, at 500 eV and Γ. They were interpolated to 4×4×4 wavevectors, with the long-ranged forces of the Born charges. A mode's diffusivity sums its couplings to the others by the heat flux, and we gave that sum's delta function a Gaussian's standard deviation of 1.3 meV, which is four spacings of the lower half of the modes. The modes have Bose–Einstein statistics, and the structure is frozen at every temperature. Anharmonicity, the long free paths of sound waves, any electrons' heat and a film's interfaces are left out.", "known_error": "It usually reads low, and it failed its check on films. For about 55 bulk oxide glasses at room temperature, it gave a median 0.8 of the measured value, and 0.65 to 1.1 for eight in ten. About a quarter of those were measured as diffusivities, which we multiplied by our own heat capacities. For 19 oxide and nitride films the median was 0.8 too, but that range was 0.5 to 1.6, and it predicted the changes between one laboratory's films no better than assuming none. In–Zn and In–Ga–Zn oxides read 0.45 to 0.75, and no oxide of Hf or Zr could be checked. Other temperatures are nearly unchecked, and the cold values can be much lower still, as Si₃N₄'s was at 100 K.", "at_300_k_w_per_m_k": 0.627, "along_x_y_and_z_at_300_k_w_per_m_k": [0.624, 0.604, 0.654], "by_temperature_w_per_m_k": {"100 K": 0.361, "150 K": 0.465, "200 K": 0.537, "250 K": 0.589, "300 K": 0.627, "400 K": 0.68, "500 K": 0.713, "600 K": 0.735}}, "dielectric_response": {"method": "Perturbation theory in r²SCAN+rVV10 by our DFT code, on a shifted 2×2×2 mesh, with the ions' part from the harmonic modes at Γ. One soft mode can dominate that part in a cell.", "known_error": "These weren't themselves checked against measurements. In 356 oxide cells both constants were a median 2% above those of a method in VASP, whose static constant erred by about 25% against measured oxides. That one was 1.6 to 1.8 times too high for five of nine films with much La or Zr, and only 0.4 to 0.6 of the four highest measured constants, those of Nb₂O₅, SrTa₂O₆, LaLuO₃ and a bismuth borate.", "electronic_dielectric_constant": 2.98, "static_dielectric_constant": 10.9, "mean_born_charges_e": {"B": 2.44, "La": 3.92, "O": -1.97, "Si": 3.28}}, "run_times": ["r²SCAN+rVV10 relaxation, perturbation theory with a field and Allen–Feldman sums in our DFT code (97 atoms): 616 s on 16 vCPUs (AMD EPYC)."]}